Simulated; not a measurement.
{"formula": "LaCo4Al", "space_group": "Cmmm", "property": "orbital make-up of the electronic states", "method": {"name": "r²SCAN, with Löwdin's projections of the states", "program": "our DFT code", "known_error": "In our tests on 61 crystals, our DFT code and VASP agreed within 0.05 eV on a centre and 1 point on a share nine times in ten, but another choice of orbitals often changes a share by 10 to 60% of itself, and typically moves a centre by 0.1 eV, or by 0.3 for an early metal's d and 0.7 for a metal's p."}, "notes": ["Our DFT code projects the states on free atoms' orbitals, made orthogonal by Löwdin's method, and our own script averages over energy, so counts and shares are approximate.", "A shell's centre is the mean energy of the middle 80% of its filled states, over all its element's atoms, and its marks are the means around their 10% and 90% points. Its count includes its share of the bonds, so a formally empty shell has one too.", "Energies are from the Fermi level, and states are counted down to −12 eV, or −17 for La 5d and Al 3p. A shell may have gaps between its marks, so its centre is a mean and needn't be a level. Weight in a distant band can pull a mark far out, and the centre too.", "Densities of states are of both spins, and are converged to about 5%, except beside narrow peaks and in dips. Those at the Fermi level are averaged over about 0.1 eV, so beside a steep edge they take in its tail.", "The rest of the states lies in shells that aren't named, such as most elements' outer s, or in no orbital, as between the atoms. Most metals' empty p shells aren't projected on, so their neighbours' counts and shares take in part of that weight.", "The d shell of La is wide enough to take in part of the neighbours' states, so its weight in the filled states and at the Fermi level can be too high.", "The f shell of La is empty in the free atom, so its count is mixed in from other states, and its weight in the filled states and at the Fermi level depends much on the projection.", "The remaining notes are on the crystal's structure and ground state.", "r²SCAN puts the magnetic metals Cr, Fe and Co too low in energy beside many of their compounds, so one that has been made can seem unstable, most of all where that element is among its competing phases.", "r²SCAN can give a metal moments that are too large, or that the real one lacks, and can choose the wrong order."], "caution": "The crystal's structure or ground state is in some doubt; see the notes after the results.", "structure": {"cell": {"a": 5.076, "b": 9.222, "c": 3.975}, "sites": [["La", "2a", 0, 0, 0], ["Co", "4f", 0.25, 0.25, 0.5], ["Co", "4i", 0, 0.3068, 0], ["Al", "2c", 0.5, 0, 0.5]], "relaxed_in": "r²SCAN", "starting_structure": "a guess, made by putting other elements into another crystal's structure, and relaxing or resizing it with learned potentials"}, "values": {"filled_shells": {"La 5d": {"electrons_per_atom": 2.6, "centre_eV": -2.62, "lower_mark_eV": -5.7, "upper_mark_eV": -0.4}, "La 4f": {"electrons_per_atom": 0.2, "centre_eV": -1.85, "lower_mark_eV": -4.0, "upper_mark_eV": -0.3}, "Co 3d": {"electrons_per_atom": 7.7, "centre_eV": -2.66, "lower_mark_eV": -4.4, "upper_mark_eV": -1.0}, "Al 3p": {"electrons_per_atom": 2.5, "centre_eV": -3.01, "lower_mark_eV": -7.3, "upper_mark_eV": -0.6}}, "states_at_the_fermi_level_per_eV_per_atom": 0.53, "mean_states_per_eV_per_atom_in_ranges_from_the_fermi_level": {"−1.5 to 0 eV": 0.8, "−0.3 to 0 eV": 0.75, "0 to 0.3 eV": 0.63, "0 to 1.5 eV": 1.01}, "shares_at_the_fermi_level_percent": {"Co 3d": 57, "La 5d": 15, "Al 3p": 11, "La 4f": 2, "the rest": 15}, "states_at_the_fermi_level_per_eV_per_atom_of_its_element": {"La 5d": 0.47, "La 4f": 0.055, "Co 3d": 0.45, "Al 3p": 0.35}}, "ground_state": {"method": "r²SCAN", "program": "our DFT code", "energy_above_hull_meV_per_atom": 71, "magnetic_order": "antiferromagnetic"}, "notes_on_the_results": {"notes": ["Within 1.5 eV of the Fermi level the density of states, per eV and atom and averaged over about 0.1 eV, is highest (1.58) at +0.60 eV. Within 1.5 eV of the Fermi level it is lowest (0.53) at the Fermi level.", "The remaining notes are on the crystal's structure and ground state.", "Learned potentials relaxed some other structures of this formula and put them higher, and DFT didn't calculate them, so one may still be lower."]}, "run_times": {"this_property": ["Our DFT code, r²SCAN single point with density of states (12 atoms, 252 k-points, 1,547-point k-mesh for the density of states, spin-polarised): 78 s on 16 vCPUs (Intel Xeon)."]}}